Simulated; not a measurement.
{"material": "amorphous Ga₀.₆Hf₀.₄O₁.₇ on 4H-SiC", "family": "amorphous insulators on GaN and silicon carbide", "design": {"channel": "4H-SiC", "host": "Ga", "guest": "Hf", "share": 0.4, "nitrogen": 0}, "what": "band alignment of amorphous Ga₀.₆Hf₀.₄O₁.₇ on 4H-SiC(0001)", "method": "The line-up is the mean of 10 stacks in r²SCAN, and the insulator's edges are the median of 6 vibrating cells in dielectric-dependent PBE0. All were quenched with the learned potential PET-MAD. The channel's edges are HSE06's, with spin–orbit coupling. The code is our DFT code, but for the channel's lattice and spin–orbit shift and the permittivity, which are VASP's. The interfaces are abrupt, with no interlayer. A stack has a gap if r²SCAN gives it over 0.3 eV at its one k-point. The others are averaged in, and the barriers are unsound if they are the majority. The optical permittivity is from r²SCAN in VASP.", "check_against_measurements": {"summary": "Barriers for holes were compared with 18 photoemission values from three groups, mostly of simple oxides on GaN. A change of insulator within one group's values was 0.63 eV off, against 1.03 eV for predicting no change, but among the metal oxides alone it was hardly better than predicting no change. Barriers for electrons failed the same check (1.6 eV off, no better than no change), and oxynitrides, the interface's own dipole and the other properties are unchecked.", "properties": {"barrier for holes": {"bar": "missed, with an error in a change of 0.63 eV, where 0.5 was allowed and predicting no change gives 1.03", "least_change_taken_as_resolved": "0.65 eV"}}, "failed": {"barrier for electrons": "an error in a change of 1.63 eV, against a bar of 0.50 and 1.60 for predicting no change"}}, "known_limit": "Against 12 measured cases on GaN and SiC, ten of this method's conduction edges were within about 0.8 eV, as often high as low. MgO's was about 3 eV too low, and that of an oxide of Al and Ti 1.5 eV too high. So a change in the barrier for electrons between insulators was no better than predicting none.", "caveats": ["By our own rule, a cell is partly crystallised if its cations' strongest Bragg peak is over half a perfect crystal's. Glassy ones have 0.15 to 0.4 of it, and some lie between.", "The hybrid's gaps of these glasses can miss those of real films by about 2 eV either way. Silica's is 9.9 eV against a measured 8.9 (Afanas'ev and Stesmans, 2000), and MgO's barriers on GaN are 2.3 eV for holes and 0.1 for electrons, against a measured 1.2 and 2.8 (Supardan and colleagues, 2019)."], "percent_of_stacks_with_a_gap": 100.0, "channel_gap_ev": 3.137, "values": {"electron_barrier_ev": -0.116, "hole_barrier_ev": 2.308, "insulator_gap_ev": 5.329, "density_g_cm3": 6.637, "optical_permittivity": 3.591}, "standard_errors_of_sampling": {"electron_barrier_ev": 0.07, "hole_barrier_ev": 0.085, "insulator_gap_ev": 0.068, "density_g_cm3": 0.146, "optical_permittivity": 0.074}, "partly_crystallised_but_counted_with_the_rest": {"stacks": "0 of 10", "cells_of_the_glass": "0 of 6"}, "definitions": "The barrier for holes is the channel's valence edge less the insulator's, and that for electrons is the insulator's conduction edge less the channel's. By our own rule, the glass's valence edge passes over one filled level for every 20 anions, which in oxides usually puts it 0.2 to 0.7 eV under the highest, and with nitrogen can put it further. Its conduction edge passes over up to as many empty levels that are spread over fewer than ten atoms.", "run_times": ["r²SCAN and HSE06 on the channel's crystal in our DFT code (8 atoms): 8 s on 16 vCPUs (Intel Xeon).", "melt, quench and vibrations of the glass with PET-MAD, 6 runs (108 atoms): 5,828 to 6,264 s each on 4 vCPUs (AMD EPYC).", "r²SCAN relaxation of the glass in our DFT code, 6 runs (108 atoms): 236 to 1,474 s each on 16 vCPUs (AMD EPYC, Intel Xeon).", "levels of the glass in our DFT code, once with HSE06 and twice with dielectric-dependent PBE0, 6 runs (108 atoms): 441 to 980 s each on 16 vCPUs (AMD EPYC, Intel Xeon).", "melt and quench of the insulator on the channel with PET-MAD, 10 runs (288 atoms): 578 to 1,824 s each on 16 vCPUs (AMD EPYC, Intel Xeon).", "r²SCAN relaxation of the stack in our DFT code, 10 runs (384 atoms): 225 to 684 s each on 16 vCPUs (Intel Xeon)."]}